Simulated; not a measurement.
{"formula": "C6H15ClN2O", "space_group": "P2_1", "property": "spin–orbit splittings at the band edges", "method": {"name": "r²SCAN with spin–orbit coupling", "program": "dft", "known_error": "In our tests on 11 semiconductors with no atom heavier than tellurium, r²SCAN's split-off energies were typically 5% under the measured ones (in Carrier and Wei, arXiv:cond-mat/0403409), while its gaps are usually too narrow, and its spin splittings have had only one test against measurement (Sakano et al., arXiv:1205.3005)."}, "notes": ["The bands, and so the gap, were made self-consistent with spin–orbit coupling, with no atom moved.", "Coordinates of k are in the reciprocal axes of the conventional cell.", "The remaining notes are on the crystal's structure and ground state.", "In a crystal of molecules, the gap in r²SCAN+rVV10 was typically 35 to 45% narrower than by G₀W₀ in our tests."], "structure": {"cell": {"a": 7.607, "b": 4.76, "c": 12.148, "beta": 95.32}, "sites": [["C", "2a", 0.0429, -0.0296, 0.3644], ["C", "2a", 0.0747, 0.6515, 0.8225], ["C", "2a", 0.0779, 1, 0.1312], ["C", "2a", 0.1218, 0.5053, 0.7163], ["C", "2a", 0.2681, 0.6646, 0.6641], ["C", "2a", 0.3591, 0.4878, 0.5817], ["H", "2a", 0.0085, 0.8823, 0.4425], ["H", "2a", 0.041, 0.8719, 0.8071], ["H", "2a", 0.1068, 0.1735, 0.3821], ["H", "2a", 0.1407, 0.8315, 0.3324], ["H", "2a", 0.1729, 0.297, 0.7411], ["H", "2a", 0.183, 0.6723, 0.9872], ["H", "2a", 0.2116, 0.8556, 0.6243], ["H", "2a", 0.2681, 0.4189, 0.5121], ["H", "2a", 0.242, 0.3433, 0.1516], ["H", "2a", 0.2972, 0.4585, 0.9079], ["H", "2a", 0.3155, 0.8078, 0.8979], ["H", "2a", 0.3388, 0.0312, 0.1127], ["H", "2a", 0.3684, 0.7367, 0.728], ["H", "2a", 0.418, 0.3015, 0.6228], ["H", "2a", 0.4643, 0.6067, 0.5478], ["O", "2a", 0.056, 0.7544, 0.0974], ["N", "2a", 0.2268, 0.6455, 0.9092], ["N", "2a", 0.2296, 0.137, 0.1324], ["Cl", "2a", 0.4832, 0.1423, 0.8733]], "relaxed_in": "r²SCAN+rVV10", "starting_structure": "a measured one from the Crystallography Open Database"}, "values": {"r²SCAN_gap_without_the_coupling_eV": 4.98, "r²SCAN_gap_with_the_coupling_eV": 4.97, "valence_top_at": "zone-boundary point k = (0.5, 0, −0.5)", "conduction_bottom_at": "Γ", "valence_spin_splitting_meV": 0, "valence_spin_splitting_coefficient_α_eV_Å": "under 0.05", "conduction_spin_splitting_meV": 0, "conduction_spin_splitting_coefficient_α_eV_Å": "under 0.05"}, "ground_state": {"method": "r²SCAN+rVV10", "program": "dft", "energy_above_hull_meV_per_atom": 74, "magnetic_order": "none"}, "notes_on_the_results": {"notes": ["Without the coupling, neither edge is a threefold level that lies clear of the other bands, so no split-off energy is given.", "Spins at the valence edge: the band's two branches lie within 1 meV of each other. Near the zone-boundary point k = (0.5, 0, −0.5) they have no splitting that is linear in k, or one with a coefficient under 0.05 eV Å. The fit gives about 0.018, which is too small to be resolved here.", "Spins at the conduction edge: the band's two branches lie within 1 meV of each other. Near Γ they have no splitting that is linear in k, or one with a coefficient under 0.05 eV Å.", "The remaining notes are on the crystal's structure and ground state.", "Its volume ends 6% smaller than in the measured structure from which it began. The calculation leaves out thermal and zero-point expansion."]}, "run_times": {"this_property": ["r²SCAN single point, 2 runs (50 atoms): 8 s (24 k-points) and 19 s (100 k-points) on 16 vCPUs (AMD EPYC).", "r²SCAN single point with band energies, 2 runs (50 atoms, 24 k-points): 16 s (bands at 37 k-points) and 22 s (bands at 77 k-points) on 16 vCPUs (AMD EPYC).", "r²SCAN+SOC single point with band energies (50 atoms, 24 k-points, with a search for the band edges over many further k-points): 1.7 min on 16 vCPUs (AMD EPYC).", "Together these used 45 vCPU-minutes."]}}